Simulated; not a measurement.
{"formula": "Mg2Pd", "space_group": "Fd-3m", "property": "electric field gradients and quadrupole couplings", "method": {"name": "r²SCAN", "program": "our DFT code", "known_error": "In our tests on 74 crystals, 83 quadrupole couplings of various elements lay typically 10% from the measured ones, and within 25% four times in five, though small ones can be far off."}, "notes": ["The gradients are for atoms at rest. Vzz is the tensor's principal value of largest size. A coupling is the size of eQVzz/h, for the isotope's tabulated quadrupole moment Q (Stone, IAEA, INDC(NDS)-0833, 2021). A site's number counts its element's sites in the structure's order.", "The gradient at Pd is what is left of large parts that cancel. In our repeats of gradients over 0.3 × 10²¹ V/m² that passed our other checks, our DFT code's and VASP's sizes differed by over a quarter at 3 of 36 sites of Pd and 12 of 55 of Pt."], "caution": "Some of these results are doubtful; see the notes after them.", "structure": {"origin_choice": 2, "cell": {"a": 12.027}, "sites": [["Mg", "16c", 0, 0, 0], ["Mg", "48f", 0.4307, 0.125, 0.125], ["Pd", "32e", 0.2164, 0.2164, 0.2164]], "relaxed_in": "r²SCAN", "starting_structure": "a calculated one from the Materials Project"}, "values": {"sites": {"Mg1": {"Vzz_1e21_V_per_m2": -0.72, "asymmetry": 0.0, "Vzz_axis": "along ⟨111⟩", "isotope": "25Mg", "quadrupole_coupling_size_MHz": 3.48, "highest_NQR_line_MHz": 1.04}, "Mg2": {"Vzz_1e21_V_per_m2": -1.89, "asymmetry": 0.33, "Vzz_axis": "along ⟨110⟩ (towards a neighbouring Pd)", "isotope": "25Mg", "quadrupole_coupling_size_MHz": 9.1, "highest_NQR_line_MHz": 2.67}, "Pd": {"Vzz_1e21_V_per_m2": -5.72, "asymmetry": 0.0, "isotope": "105Pd", "quadrupole_coupling_size_MHz": 91.3, "highest_NQR_line_MHz": 27.4}}}, "ground_state": {"method": "r²SCAN", "program": "our DFT code", "energy_above_hull_meV_per_atom": 0, "magnetic_order": "none"}, "notes_on_the_results": {"notes": ["At Pd, a coarser mesh of k-points may change the gradient by up to a quarter, or by 0.04 × 10²¹ V/m² where it is small."]}, "run_times": {"this_property": ["Our DFT code, r²SCAN single point with electric field gradients (24 atoms, 432 k-points): 10 s on 16 vCPUs (AMD EPYC).", "Our DFT code, r²SCAN single point with electric field gradients (24 atoms, 6×6×6 k-mesh): 23 s on 4 vCPUs (AMD EPYC).", "Together these used 4.2 vCPU-minutes."]}}